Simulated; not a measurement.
{"formula": "VAu2", "space_group": "Immm", "property": "phonon spectrum", "method": {"name": "harmonic phonons by finite displacements in r²SCAN", "program": "The DFT code for the forces and phonopy 4.13 for the interpolation, with our own scripts for the force constants and sums", "known_error": "In our tests on crystals that r²SCAN makes magnetic metals, the highest optical frequency at Γ, without any longitudinal shift, was typically 4% from the measured one and at worst 19% (12 crystals), but it gave a stable ferromagnet (hcp Co) a large imaginary mode in two programs."}, "notes": ["The force constants are from frozen waves at 6 distinct wavevectors, on a superlattice that is at least 6 Å across.", "Its magnetic state has less symmetry than its space group, as has any distortion that comes with it, which can split modes, and where it makes two kinds of one named point, the softer is listed.", "The electrons are smeared by 0.15 eV, which weakens any anomaly that comes from the Fermi surface.", "On a superlattice under 10 Å across the displacements may be off by 5% or more, since it has few of the long waves on which they rest.", "The sums over the modes are given whether or not the crystal survives to each temperature, and leave out anharmonicity, thermal expansion, the electrons' part and the spins' part.", "The k-points can move a metal's low modes far: in our tests a denser mesh raised one by half in one metal, and made a large imaginary one real in another.", "An instability that the Fermi surface causes between the calculated wavevectors could be missed, as could a weak one to a uniform strain.", "The Debye temperature is that of a Debye spectrum with the same mean frequency, and can lie far from the usual one, which rests on the sound waves.", "The dispersion's lines are in the reciprocal axes of the conventional cell, and run from Γ up to the wave that doubles the primitive cell. A point with * is interpolated, which is least sure for the lowest branches, and can make a real mode imaginary. On a superlattice under 10 Å across, a low mode with * can be off by half or more, as one was in our test of HfVGe. The moments make some equivalent directions unlike. Each line is only one of those, and its indices don't say which.", "Wavevectors q are in the reciprocal axes of the conventional cell.", "The values leave out spin–orbit coupling.", "The remaining notes are on the crystal's structure and ground state.", "A measured crystal that otherwise matches it is reported with a distortion to a lower symmetry, which the calculated one lacks.", "r²SCAN can give a metal moments that are too large, or that the real one lacks, and can choose the wrong order.", "r²SCAN's large moments on V made several metals' volumes over 5% too large in our tests."], "caution": "The crystal's structure or ground state is in some doubt; see the notes after the results.", "structure": {"cell": {"a": 3.276, "b": 3.567, "c": 8.57}, "sites": [["V", "2a", 0, 0, 0], ["Au", "4i", 0, 0, 0.3368]], "relaxed_in": "r²SCAN", "starting_structure": "a measured one from the Crystallography Open Database"}, "values": {"has_imaginary_modes": false, "highest_frequency_cm-1": 227, "optical_frequencies_at_gamma_cm-1": [110, 121, 148, 189, 198, 198], "frequencies_at_zone_boundary_cm-1": {"q = (1/2, 1/2, 0)": [28, 67, 83, 105, 126, 132, 191, 207, 215], "q = (1/2, 0, 1/2)": [68, 76, 91, 93, 119, 122, 206, 216, 217], "q = (0, 1/2, 1/2)": [69, 79, 89, 89, 123, 123, 182, 219, 227], "q = (0, 0, 1)": [69, 70, 94, 105, 106, 125, 191, 205, 222]}, "dispersion_cm-1": {"(ζ, 0, 0)": {"ζ = 0": [0, 0, 0, 110, 121, 148, 189, 198, 198], "ζ = 1/4*": [52, 55, 69, 103, 113, 130, 201, 203, 207], "ζ = 1/2*": [63, 86, 93, 93, 108, 129, 204, 215, 217], "ζ = 3/4*": [62, 76, 83, 106, 111, 133, 203, 204, 222], "ζ = 1": [69, 70, 94, 105, 106, 125, 191, 205, 222]}, "(0, ζ, 0)": {"ζ = 0": [0, 0, 0, 110, 121, 148, 189, 198, 198], "ζ = 1/4*": [52, 53, 69, 104, 110, 132, 188, 206, 214], "ζ = 1/2*": [65, 87, 88, 89, 109, 133, 182, 219, 227], "ζ = 3/4*": [62, 75, 88, 96, 112, 138, 187, 216, 222], "ζ = 1": [69, 70, 94, 105, 106, 125, 191, 205, 222]}, "(0, 0, ζ)": {"ζ = 0": [0, 0, 0, 110, 121, 148, 189, 198, 198], "ζ = 1/4*": [23, 24, 38, 108, 120, 146, 191, 199, 200], "ζ = 1/2*": [44, 46, 71, 104, 115, 140, 191, 201, 209], "ζ = 3/4*": [61, 63, 95, 98, 109, 131, 191, 204, 218], "ζ = 1": [69, 70, 94, 105, 106, 125, 191, 205, 222]}}, "density_of_states": {"bin_width_cm-1": 20, "percent_of_modes": [0, 2, 7, 13, 16, 16, 12, 0, 0, 8, 23, 3]}, "mean_frequency_cm-1": 130, "mean_frequency_by_element_cm-1": {"V": 196, "Au": 97}, "debye_temperature_of_the_mean_frequency_K": 250, "widest_gap_cm-1": 34, "branch_groups": [{"branches": 6, "range_cm-1": [0, 148], "kinetic_energy_percent": {"Au": 95}}, {"branches": 3, "range_cm-1": [182, 227], "kinetic_energy_percent": {"V": 90}}], "zero_point_energy_meV_per_atom": 24.2, "vibrational_free_energy_meV_per_atom": {"50 K": 23, "100 K": 18, "200 K": -7, "298 K": -43, "600 K": -198, "1000 K": -463}, "vibrational_entropy_J_per_K_mol_atoms": {"50 K": 5.9, "100 K": 16.0, "200 K": 30.5, "298 K": 39.9, "600 K": 57.0, "1000 K": 69.7}, "isochoric_heat_capacity_J_per_K_mol_atoms": {"50 K": 10.4, "100 K": 18.4, "200 K": 22.9, "298 K": 24.0, "600 K": 24.7, "1000 K": 24.9}, "isochoric_specific_heat_at_298_K_J_per_g_K": 0.162, "mean_on_site_force_constant_N_per_m": {"V": 119, "Au": 126}, "rms_displacement_along_one_axis_at_298_K_Å": {"V": 0.08, "Au": 0.082}, "rms_displacement_along_one_axis_at_0_K_Å": {"V": 0.043, "Au": 0.032}, "rms_displacement_by_axis_at_298_K_Å": {"V": {"a": 0.088, "b": 0.081, "c": 0.07}, "Au": {"a": 0.087, "b": 0.085, "c": 0.071}}}, "ground_state": {"method": "r²SCAN", "program": "dft", "energy_above_hull_meV_per_atom": 0, "magnetic_order": "antiferromagnetic"}, "notes_on_the_results": {"notes": ["The zone's boundary is listed only where a wave doubles the cell. The softest mode there has 89% of its kinetic energy on Au and 11% on V.", "The forces are those of its calculated antiferromagnetic order at 0 K.", "The remaining notes are on the crystal's structure and ground state.", "The crystal's relaxation began in space group Cmcm with 6 atoms in the primitive cell, and ended within 0.03 Å of the higher symmetry of space group Immm.", "Learned potentials relaxed some other structures of this formula and put them higher, and DFT didn't calculate them, so one may still be lower."]}, "run_times": {"this_property": ["r²SCAN single point, 35 runs (spin-polarised): from 67 s (6 atoms, 1,440 k-points) to 4.5 min (12 atoms, 720 k-points) on 16 vCPUs, summing to 82 min.", "phonopy, phonon spectrum and thermal properties from given force constants (3 atoms): 2 s on 4 vCPUs (AMD EPYC).", "phonopy, phonon density of states from given force constants (3 atoms): 1 s on 4 vCPUs (AMD EPYC).", "phonopy, phonon dispersion from given force constants (3 atoms): 1 s on 4 vCPUs (AMD EPYC).", "Together these used 22 vCPU-hours."]}}